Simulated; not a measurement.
{"formula": "BaCo(PO4)2", "space_group": "C2/m", "property": "vacancy", "of": {"defect": "P vacancy", "charge": 0}, "method": {"name": "r²SCAN+U (U = 2.3 eV on Co) supercell, relaxed in a fixed cell", "program": "dft", "known_error": ""}, "notes": ["It is in an antiferromagnetic supercell of 120 atoms that repeats every 11.3 Å.", "No start put an electron or a hole on a chosen atom, so a lower state in which one is trapped may have been missed.", "In the compound the chemical potential of P is at most its element's, and wherever it is lower, the vacancy costs less by as much.", "Only the neutral defect was calculated, though in a crystal with a gap a charged one may cost less.", "The remaining notes are on the crystal's structure and ground state.", "In our tests on oxides, the gap in r²SCAN with a U missed measured ones by 0.5 eV on average, and was about as often too wide as too narrow.", "r²SCAN+U can choose the wrong magnetic order, or give one to a crystal that really has none."], "values": {"formation_energy_with_its_atom_put_in_its_element_eV": 8.86, "the_same_with_no_atom_moved_eV": 15.55, "element_as": "black P (space group Cmce; measured enthalpies usually start from red P or else from white P, which lies higher)", "change_of_net_moment_muB": 1.0}, "structure": {"cell": {"a": 7.797, "b": 5.1, "c": 7.704, "beta": 95.92}, "sites": [["Ba", "2a", 0, 0, 0], ["Co", "2c", 0, 0, 0.5], ["P", "4i", 0.3744, 0, 0.6925], ["O", "4i", 0.2332, 0, 0.5372], ["O", "4i", 0.3188, 0, 0.8754], ["O", "8j", 0.0123, 0.2519, 0.3223]], "relaxed_in": "r²SCAN+U (U = 2.3 eV on Co)", "starting_structure": "a guess, made by putting other elements into a structure that a learned potential had relaxed, and scaling its cell"}, "ground_state": {"method": "r²SCAN+U", "program": "dft", "energy_above_hull_meV_per_atom": 79, "magnetic_order": "antiferromagnetic"}, "notes_on_the_results": {"notes": ["Relaxing moves the nearest atoms: 4 O by between 0.62 Å inwards and 0.42 Å outwards. That counts only the distance from the site, and the whole move is up to 1.49 Å. The distances that shorten by 0.4 Å or more, to under 3.6 Å, are 2 O–O from 2.58 to 1.21 Å, 1 Ba–O from 4.66 to 3.39 Å, 1 Co–O from 3.61 to 2.99 Å, 1 O–O from 3.13 to 2.54 Å, 1 O–O from 3.13 to 2.64 Å, 1 O–P from 4.86 to 3.57 Å and 8 more, which may include new bonds.", "The crystal's gap in r²SCAN+U is 0.83 eV, and the vacancy leaves no level deep in it, and no free electrons or holes.", "A learned potential (PET-OMat) gave DFT its first guess. It also pushed the atoms around this vacancy to look for other minima, and the lowest that it reached in that way led DFT to the form that counts. Such a search can miss a still lower one. Nine further starting structures for DFT had a new bond or two between the vacancy's anions, or one anion moved into the empty site. Those gave no clearly lower form. Also relaxed: the same site from a starting structure with bonded anions, 0.26 eV higher (its largest move is O's 1.23 Å and its shortest new contact is O–O at 1.20 Å); the same site from a starting structure with bonded anions, 0.53 eV higher (its largest move is O's 2.18 Å and its shortest new contact is O–O at 1.21 Å); the same site from a starting structure with an anion in the empty site, 1.88 eV higher (its largest move is O's 1.59 Å and its shortest new contact is O–O at 1.30 Å); the same site from a starting structure with an anion in the empty site, 1.95 eV higher; the same site from a starting structure with an anion in the empty site, 1.97 eV higher; the same site from a starting structure with bonded anions, 2.42 eV higher; the same site from a starting structure with bonded anions, 2.52 eV higher; the same site from a starting structure with bonded anions, 2.70 eV higher; the same site from a starting structure with bonded anions, 3.02 eV higher; the same site from the undistorted crystal, 5.67 eV higher."]}, "run_times": {"this_property": ["The learned potential PET-OMat, relaxations of a supercell with a vacancy (119 atoms, 1 defect position): 3.3 min on 16 vCPUs (AMD EPYC).", "r²SCAN+U relaxation in a fixed cell, 12 runs (8 k-points, spin-polarised): from 5.4 min (120 atoms, 6 steps) to 27 min (119 atoms, 22 steps) on 16 vCPUs, summing to 3.4 h.", "r²SCAN+U single point, 4 runs (spin-polarised): from 15 s (24 atoms, 40 k-points) to 8.7 min (119 atoms, 36 k-points) on 16 vCPUs (Intel Xeon), summing to 15 min.", "Together these used 59 vCPU-hours.", "Its runs, timed or not, include those on the perfect crystal, but not any shared ones behind its element's energy."]}}